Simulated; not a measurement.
{"formula": "PbHfO3", "space_group": "Pbam", "property": "the elastic constants, and the bulk, shear and Young's moduli", "method": {"name": "small strains, starting from the crystal as relaxed in AM05", "program": "VASP 6.6.1", "run_in": "AM05", "as_run": ["VASP strained the relaxed crystal, in AM05."], "in_general": "The cell is strained slightly along each independent direction, its atoms are relaxed, and the elastic constants are read from the stresses, in the ground state's own method and magnetic order. The moduli are Hill's means for a dense polycrystal at 0 K. They say how a perfect crystal gives at first, and nothing of when it yields or breaks. Our DFT code, VASP or ABINIT gives the forces and stresses, and our own scripts fit the constants to them. Outside our DFT code they also relax the atoms, and they correct VASP's stress for its cutoff."}, "notes": ["VASP strained the relaxed crystal, in AM05."], "values": {"bulk_modulus_in_GPa": 130, "shear_modulus_in_GPa": 75, "Young's_modulus_in_GPa": 188}, "structure": {"cell": {"a": 5.855, "b": 11.704, "c": 8.168}, "sites": [["Pb", "4g", 0.2076, 0.1296, 0], ["Pb", "4h", 0.2013, 0.1241, 0.5], ["Hf", "8i", 0.2421, 0.376, 0.2504], ["O", "4e", 0, 0, 0.2929], ["O", "4f", 0, 0.5, 0.2698], ["O", "4g", 0.2055, 0.9028, 0], ["O", "4h", 0.2279, 0.8455, 0.5], ["O", "8i", 0.0277, 0.2395, 0.2213]], "relaxed_in": "AM05", "starting_structure": "a measured one from the Crystallography Open Database"}, "notes_on_the_results": {"notes": ["Elastic constants in GPa (atoms relaxed under strains of about 1%, x along a and y in the plane of a and b): C₁₁ = 191, C₁₂ = 90.2, C₁₃ = 58.3, C₂₂ = 271, C₂₃ = 91.1, C₃₃ = 253, C₄₄ = 71.8, C₅₅ = 62.9, C₆₆ = 84.5.", "A polycrystal, by Hill's mean: bulk modulus 130 GPa, shear modulus 74.7 GPa, Young's modulus 188 GPa, Poisson's ratio 0.26."]}, "run_times": {"this_calculation": ["The learned potential PET-OMat, finite-difference Hessian to precondition DFT's relaxation, 7 runs (40 atoms): 12 to 15 s each on 4 vCPUs (AMD EPYC), summing to 96 s.", "VASP, AM05 relaxation in a fixed cell for the elastic constants, 7 runs (40 atoms, 36 k-points): from 13 min (3 steps) to 29 min (9 steps) on 32 vCPUs, summing to 2.2 h.", "Together these used 70 vCPU-hours."]}}